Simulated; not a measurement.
{"material": "amorphous Ti₈₈Mg₁₂ oxide", "nominal_atomic_percent": {"Mg": 4.17, "O": 65.28, "Ti": 30.56}, "how_its_cells_were_made": "The learned potential PET-MAD-S 1.6 cooled 6 melts of about 99 atoms (starting temperature 2900 to 3300 K) at 64 to 72 K/ps, with its pressure corrected to DFT's, to 45% of their starting temperature, and then to 300 K in a few ps. VASP, in r²SCAN+rVV10 without spin, then relaxed each glass's atoms and volume at 0 K. Springs kept the hot anions from pairing. So fast a quench leaves more disorder than a real glass has, and the composition may really crystallise or unmix.", "cell": "Number 1 of 6. One cell's values scatter about the glass's.", "atoms_in_the_cell": {"Mg": 4, "O": 66, "Ti": 31}, "structure": {"method": "A learned potential's quench, last relaxed in r²SCAN+rVV10 by our DFT code.", "cubic_cell_side_angstrom": 10.352, "positions_angstrom": {"Mg": [[10.25, 8.34, 0.23], [3.23, 1.19, 3.82], [7.42, 8.77, 8.9], [8.93, 2.97, 3.05]], "O": [[8.62, 6.58, 7.26], [2.05, 8.8, 4.66], [5.73, 4.4, 8.69], [7.51, 1.82, 4.07], [6.25, 2.39, 0.12], [0.85, 4.37, 8.61], [9.85, 2.13, 4.94], [0.21, 2.01, 2.41], [1.77, 8.56, 9.81], [10.12, 7.15, 5.33], [2.47, 3.44, 6.82], [3.25, 8.56, 1.69], [3.97, 6.07, 3.5], [3.7, 3.17, 8.96], [5.02, 7.69, 5.2], [8.71, 4.03, 1.23], [1.94, 0.86, 8.81], [0.73, 9.61, 7.04], [4.51, 7.43, 9.17], [1.39, 6.79, 3.07], [9.24, 4.89, 3.68], [6.49, 4.47, 3.82], [8.61, 9.17, 6.08], [1.31, 4.57, 1.94], [7.45, 6.53, 1.36], [4.63, 4.3, 5.39], [0.78, 9.07, 2.01], [8.68, 9.3, 1.14], [4.36, 9.88, 3.8], [0.43, 0.19, 0.2], [4.03, 0.16, 6.87], [7.22, 9.23, 3.75], [2.46, 0.89, 2.04], [2.44, 5.9, 10.17], [5.6, 7.7, 2.37], [3.33, 5.7, 7.6], [0.44, 2.03, 7.34], [10.09, 6.32, 0.48], [7.03, 6.68, 9.25], [5.74, 5.83, 6.77], [0.96, 6.88, 7.83], [8.2, 1.49, 6.78], [8.47, 1.45, 1.35], [7.8, 4.21, 6.28], [5.11, 5.33, 0.72], [6.36, 8.81, 0.26], [8.33, 3.99, 8.79], [1.34, 2.96, 0.07], [4.01, 0.13, 10.29], [4.98, 2.01, 4.05], [6.15, 0.42, 1.91], [3.7, 3.11, 1.39], [5.56, 2.52, 6.77], [6.26, 8.5, 7.28], [9.4, 8.95, 8.76], [9.2, 1.71, 9.13], [3.09, 8.18, 7.2], [7.35, 6.69, 4.9], [10.27, 4.35, 6.25], [9.74, 10.1, 3.81], [2.15, 3.2, 3.87], [9.12, 7.47, 2.88], [1.95, 5.53, 5.25], [2.06, 1.04, 5.37], [6.47, 0.08, 5.58], [6.5, 0.3, 8.76]], "Ti": [[8.64, 0.67, 5.14], [8.98, 5.59, 5.35], [7.02, 8.44, 5.49], [9.0, 5.8, 1.93], [7.27, 5.31, 8.01], [0.98, 4.96, 0.08], [6.12, 3.08, 4.95], [5.98, 0.43, 3.64], [5.76, 6.93, 0.26], [0.13, 0.37, 8.68], [5.68, 0.7, 7.13], [4.45, 4.16, 7.36], [7.54, 8.34, 2.11], [4.07, 8.11, 3.2], [4.78, 7.43, 7.16], [2.28, 5.28, 3.52], [9.93, 0.32, 1.95], [1.52, 5.26, 6.98], [5.74, 0.28, 0.13], [1.85, 2.72, 1.84], [5.51, 5.79, 4.66], [2.42, 9.9, 0.76], [0.48, 8.24, 3.66], [1.21, 2.61, 5.46], [9.88, 7.94, 7.1], [1.92, 2.67, 8.6], [2.62, 7.28, 8.94], [4.82, 3.63, 0.11], [8.15, 2.64, 0.08], [9.09, 2.97, 7.34], [2.37, 9.68, 6.23]]}}, "density": {"method": "The volume that VASP's r²SCAN+rVV10 gave after the learned potential's quench.", "known_error": "It was 4% from the measured density (root mean square) in 45 oxide glasses and dense films.", "g_per_cm3": 3.95}, "thermal_conductivity": {"method": "Calculated by the harmonic theory of Allen and Feldman, in r²SCAN+rVV10 without spin, by our plane-wave PAW DFT code. That relaxed the cell's atoms again at its volume, to 0.003 eV/Å, and found its force constants by perturbation theory, at 500 eV and Γ. They were interpolated to 4×4×4 wavevectors, with the long-ranged forces of the Born charges. A mode's diffusivity sums its couplings to the others by the heat flux, and we gave that sum's delta function a Gaussian's standard deviation of 1.2 meV, which is four spacings of the lower half of the modes. The modes have Bose–Einstein statistics, and the structure is frozen at every temperature. Anharmonicity, the long free paths of sound waves, any electrons' heat and a film's interfaces are left out.", "known_error": "It usually reads low, and it failed its check on films. For about 55 bulk oxide glasses at room temperature, it gave a median 0.8 of the measured value, and 0.65 to 1.1 for eight in ten. About a quarter of those were measured as diffusivities, which we multiplied by our own heat capacities. For 19 oxide and nitride films the median was 0.8 too, but that range was 0.5 to 1.6, and it predicted the changes between one laboratory's films no better than assuming none. In–Zn and In–Ga–Zn oxides read 0.45 to 0.75, and no oxide of Hf or Zr could be checked. Other temperatures are nearly unchecked, and the cold values can be much lower still, as Si₃N₄'s was at 100 K.", "at_300_k_w_per_m_k": 1.32, "along_x_y_and_z_at_300_k_w_per_m_k": [1.31, 1.42, 1.23], "by_temperature_w_per_m_k": {"100 K": 0.575, "150 K": 0.865, "200 K": 1.07, "250 K": 1.22, "300 K": 1.32, "400 K": 1.45, "500 K": 1.52, "600 K": 1.56}}, "dielectric_response": {"method": "Perturbation theory in r²SCAN+rVV10 by our DFT code, on a shifted 2×2×2 mesh, with the ions' part from the harmonic modes at Γ. One soft mode can dominate that part in a cell.", "known_error": "These weren't themselves checked against measurements. In 356 oxide cells both constants were a median 2% above those of a method in VASP, whose static constant erred by about 25% against measured oxides. That one was 1.6 to 1.8 times too high for five of nine films with much La or Zr, and only 0.4 to 0.6 of the four highest measured constants, those of Nb₂O₅, SrTa₂O₆, LaLuO₃ and a bismuth borate.", "electronic_dielectric_constant": 5.59, "static_dielectric_constant": 38.6, "mean_born_charges_e": {"Mg": 2.3, "O": -2.68, "Ti": 5.4}}, "run_times": ["r²SCAN+rVV10 relaxation, perturbation theory with a field and Allen–Feldman sums in our DFT code (101 atoms): 516 s on 16 vCPUs (AMD EPYC)."]}